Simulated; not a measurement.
{"defect": "a vacancy of N", "passivant": "2 F", "place": "1.2 Å into the amorphous Si₃N₄ from interface 1, the Ga face, (0001), of GaN under Si₃N₄", "stack": "Si₃N₄ on the polar faces of GaN", "series": ["the passivants of one N vacancy (at N253, a vacancy of N) in a stack of Si₃N₄ on the polar faces of GaN, by the passivant", "2 F, at the vacancy that N253 leaves in a stack of Si₃N₄ on the polar faces of Al₀.₂₅Ga₀.₇₅N, and in stacks of the same bonding, by the channel's share of Al"], "model": "The clean cell has 292 atoms and is 11.5 × 11.5 Å in the plane. It repeats 12 Å of GaN and 11 Å of amorphous Si₃N₄, with no vacuum. In the plane the GaN has r²SCAN's lattice constant (a = 3.184 Å). The film is one small network of about 3.0 g/cm³, which stands in for the glass. 10% of its atoms are H, which its band edges and permittivity leave out. Interface 1 has 13 Ga–N bonds to the film. Interface 2 has seven N–Si bonds to the film, with three threefold N atoms left unbonded to it. Both faces' bonding was chosen by counting electrons, to fill every bond and to offset the crystal's polarisation. In r²SCAN the highest filled level, which lies mostly on N in the film, is 0.4 eV over the channel's valence edge. The cell has one twofold N atom, five fourfold N atoms and one fivefold Si atom. The cell is one of 48 networks that were annealed by switching bonds under a model of springs, with 21 H atoms on chosen sorts of site. The learned potential PET-MAD relaxed the lowest, and r²SCAN chose among eight for a low energy, a clean gap, a small field in the channel and a usual density. The cell was aged until 47 anneals and pushes with PET-MAD proposed nothing that r²SCAN put 0.01 eV lower. r²SCAN then relaxed its atoms and its period. A real interface has many local structures, and this is only one.", "method": "Plane-wave PAW DFT in our DFT code, with waves that fade out about a cutoff of 510 eV and end at 561, the one k-point (¼, ¼, ¼) and 0.01 eV of Gaussian smearing. The meta-GGA r²SCAN and the screened hybrid HSE06 each relaxed all the atoms, at a fixed lattice. The learned potential PET-MAD, which knows no charge, relaxed 72 starts of the bare defect and 56 with the passivant, and proposed their forms. Rough neutral single points, and then the relaxed states' orbitals, suggested which charges could be stable with the Fermi level between about 0.0 and 4.8 eV on HSE06's scale below. No charge past ±4 was tried, nor past ±2 in a cell that differs from the clean one only by an O atom or an added H. r²SCAN relaxed the likeliest forms, and any that were built by rule, with the charge +3, +2, +1, 0, −1, −2, −3 or −4 when bare and +1 or 0 with the passivant. In each charge that the bare defect or the passivated one held, it also relaxed any new form among the lowest two that another learned potential found from those forms and 32 or more distortions. For the bare and the passivated defect that search had two rounds, whose starts and forms are counted together, repeats included. The second had more and other distortions, and handed up to twice as many forms to r²SCAN. HSE06 relaxed the lowest of them, and further starts. Each charge's lowest state was then solved again with a free spin and a search for lower electronic states. A charge counts only if it stays at the defect, and its periodic images are removed by this study's own solution of Komsa and Pasquarello's model for layered dielectrics. The single points are only of the charges that HSE06 holds. So small a cell can't show a shallow level. A layer's band edges are calculated apart, in the same functional on a k-mesh, and lined up by the potential at its inner atoms. They are the bulk material's, and lack a thin layer's confinement, though a monolayer's are those of the lone sheet. A crystal's have r²SCAN's shift from spin–orbit coupling, which nothing else has, and a glass's lie in the tails of its bands. No energy has vibrations or temperature.", "known_errors": "Against 10 measured activation energies of H₂'s reaction with dangling bonds and of the H's loss, with zero-point terms, HSE06 was 0.35 eV off on average (16% of their size). That missed our marks, but beat predicting no change between like cases. The others' mean misses were: HISS 0.36 eV (17%), r²SCAN 0.39 eV (18%). At the Si and Ge of a channel, its barriers counted from H₂ in the gas were on average 0.33 eV too low (21%), and its energies to free an H atom 0.48 eV too high (18%). Some of the measured barriers count from H₂ dissolved in the oxide, which could move that first error by 0.1 eV (6%) either way. Those are all in Si, SiGe, SiC or SiO₂, and no other material's, passivant's or step's energy was checked. r²SCAN's anharmonic X–H stretches were on average 2.6% from 12 measured ones, some of them on free surfaces. That failed our check, as it did no better between like cases than predicting no change. Against 10 measured levels of dangling bonds at Si and SiC under SiO₂, HSE06 was 0.58 eV off on average (28% of the gap). That failed our check, as it did no better between like cases than predicting no change. On Si its +1/0 levels were on average 0.31 eV too low (28%), and its 0/−1 levels 0.13 eV too high (12%). On SiC those of a C adatom over a second-layer C, which may not be the measured centre, were 2.01 eV too high (62%). On the hollow site, which was tried afterwards, its +1/0 level was 0.43 eV too low (13%), and its 0/−1 level 0.92 eV too high (28%). Against 46 measured levels of main-group defects in bulk crystals, placed in the middle of such stacks' channels, HSE06 gave a value for 43, and was 0.13 eV off on average (7% of the gap). That missed our marks, but beat predicting no change between like cases. Against 24 measured levels of transition metals placed likewise, HSE06 was 0.18 eV off on average (13% of the gap). That passed our check. Against 9 measured levels in insulators, which are less surely assigned, HSE06 gave a value for 7, and was 0.54 eV off on average (8% of the insulator's calculated gap), mostly too low. That missed our marks, but beat predicting no change between like cases. Against 36 measured valence offsets at insulators, HSE06 was 0.73 eV off on average (36% of their size), mostly too low. That missed our marks, but beat predicting no change between like cases. HSE06's isotropic hyperfine couplings were a median of 22% from 9 measured ones. That missed our marks, but beat predicting no change between like cases. This stack's HSE06 barrier for holes from amorphous Si₃N₄ into GaN, at its (0001) face, is 0.10 eV (23%) over the median of 4 laboratories' measurements, which span 1.6 eV. This stack's HSE06 barrier for holes from GaN into amorphous Si₃N₄, at its (000-1) face, is 0.51 eV (11% of the latter layer's calculated gap) under the median of 2 laboratories' measurements. At the nitride's K centre (a dangling bond on Si with three N behind it), HSE06 had the neutral's spin on that Si, as measured, at 6 of 6 sites, and the measured negative U at 2 of 6 sites (with no value at 1). The mean of its two levels was 1.22 eV too low (27% of the gap). This is no independent check. A 4×4 k-mesh moved r²SCAN's formation energies of seven defects by up to 0.03 eV (about 1%) in a stack on Si that is 12 Å wide, and a Si vacancy's by 0.18 eV (about 5%) in one of 11 Å. The search for forms had one round unless the method says two, and it can miss a lower one, above all in a glass. After one round, a harder search put some charge over 0.1 eV lower in r²SCAN in 18 of 70 random defects, by 0.55 eV on average (19% of those formation energies) and up to 1.3. After two, a third round did so in 8 of 50 others, by 0.47 eV on average (23% of those formation energies) and up to 1.0. A state with fewer than two unpaired electrons had our DFT code's light search for lower electronic states, and its standard one lowered none of 180 such states. In 139 defects, VASP's r²SCAN levels on the same structures differed by 0.02 eV on average (0.8% of the first layer's HSE06 gap). In 73 cases drawn at random, a wider search from another seed found a passivated form over 0.1 eV lower in r²SCAN for 21, by up to 3.44 eV (74% of its binding energy). In 69 cases, VASP's r²SCAN binding energy on the same structures differed by 0.03 eV on average (0.5%).", "notes": ["The lone interstitial: In HSE06's charge −1 it brings the new bonds Si190–N245, Si206–N269 and Si206–F293. Charge +1 is lower in part of the gap, with holes in a new bond between two of the stack's anions beside the F.", "In HSE06 the valence band of amorphous Si₃N₄ reaches into the gap of GaN, to 0.50 eV, so a level or a Fermi level under that lies in that band.", "Bare: The defect may have further levels in its own layer's wider gap, since a charge whose orbital lies in the bands of GaN can't be kept on it here.", "Bare: A level within about 1 eV of an edge of amorphous Si₃N₄ may be that of a carrier which the glass traps by itself, beside the defect.", "With the passivant: Other charges were tried only in r²SCAN, which gave none that HSE06 took up. This cell can't show a shallow level.", "With the passivant: The defect may have further levels in its own layer's wider gap, since a charge whose orbital lies in the bands of GaN can't be kept on it here."], "conventions": "Edges, levels and orbitals count from each functional's own valence edge of GaN, where that layer comes nearest to the bare defect, though a lone interstitial inside that layer counts from the edge at its own place. A built-in field makes that edge vary with depth, which moves any energy that changes the charge. A binding energy is what it takes to remove the passivant, and a reaction energy is negative where passivation gives energy off. An energy at an edge or at mid-gap has the Fermi level there in GaN, and each defect in its lowest held charge. Atoms keep their numbers in the clean stack, added ones follow those, and z runs across the layers. Each near atom is at its periodic image nearest the defect, so a bond may cross the cell's edge. An IAO charge is an atom's charge in our DFT code's intrinsic atomic orbitals.", "band_edges_eV": {"HSE06": {"GaN": {"valence": 0.0, "conduction": 3.21}, "amorphous Si₃N₄": {"valence": 0.5, "conduction": 4.94}}, "HISS": {"GaN": {"valence": 0.0, "conduction": 4.06}, "amorphous Si₃N₄": {"valence": 0.4, "conduction": 5.68}}, "TASK": {"GaN": {"valence": 0.0, "conduction": 3.11}, "amorphous Si₃N₄": {"valence": 0.57, "conduction": 5.08}}, "r²SCAN": {"GaN": {"valence": 0.0, "conduction": 2.36}, "amorphous Si₃N₄": {"valence": 0.56, "conduction": 4.12}}, "G₀W₀ from HSE06, in the bulk crystal, on HSE06's scale, with no like correction to the defect's levels": {"known_error": "G₀W₀'s edges aren't shown to be better than the hybrids'. It has no vertex terms or vibrations, its gap of Si is 1.41 eV, or 26% over the 1.12 measured at room temperature, and a start from r²SCAN made seven crystals' gaps 6 to 15% narrower.", "GaN": {"valence": -0.8, "conduction": 3.11}}}, "binding_energy_eV": {"against 2 free F atoms": {"with both in charge +1": {"HSE06": 10.04, "HISS": 10.56, "r²SCAN": 10.51}, "at the valence edge": {"HSE06": 8.33, "HISS": 8.04, "r²SCAN": 10.02}, "at mid-gap": {"HSE06": 10.04, "HISS": 10.56, "r²SCAN": 10.51}, "at the conduction edge": {"HSE06": 9.23, "HISS": 8.95, "r²SCAN": 10.22}}, "against 2 separate atoms of interstitial F, as found at one place 4.7 Å into the amorphous Si₃N₄": {"at the valence edge, with that as the fluoride ion": {"HSE06": 6.17, "r²SCAN": 5.9}, "at mid-gap, with that as the fluoride ion": {"HSE06": 4.68, "r²SCAN": 4.03}, "at the conduction edge, with that as the fluoride ion": {"r²SCAN": 1.37}, "at the valence edge, with that in its lowest charge, which in HSE06 is +1": {"r²SCAN": 0.04}, "at mid-gap, with that in its lowest charge, which in HSE06 is +1": {"HSE06": 2.29, "r²SCAN": 2.9}}}, "reaction_energy_at_mid-gap_eV": {"exchanging atoms with F₂ molecules": {"HSE06": -8.49, "HISS": -9.26, "r²SCAN": -8.8}, "from 2 HF, giving off H₂": {"HSE06": -2.68, "HISS": -3.18, "r²SCAN": -3.17}}, "effect on the gap of GaN": {"bare, it has a deep level in the gap; with the passivant, it has the charge +1 across the gap, as a fixed charge or an ionised donor": ["HSE06", "HISS", "r²SCAN"]}, "lowest_held_charges_as_the_Fermi_level_rises_through_that_gap": {"bare": {"HSE06": ["+3", "+1", "0", "−1"], "HISS": ["+3", "+1", "0", "−1"], "TASK": ["+3", "+1", "0", "−1"], "r²SCAN": ["+3", "+1", "0", "−1"]}, "passivated": {"HSE06": ["+1"], "HISS": ["+1"], "r²SCAN": ["+1"]}}, "charge_transition_levels_eV": {"bare": {"+3/+2, which are never the lowest together in HSE06": {"HSE06": 1.16, "HISS": 1.6, "TASK": 0.62, "r²SCAN": 0.5}, "+3/+1": {"HSE06": 0.86, "HISS": 1.26, "TASK": 0.3, "r²SCAN": 0.25}, "+2/+1, which are never the lowest together in HSE06": {"HSE06": 0.56, "HISS": 0.92, "TASK": -0.02, "r²SCAN": -0.01}, "+1/0": {"HSE06": 2.71, "HISS": 3.15, "TASK": 2.38, "r²SCAN": 2.13}, "0/−1": {"HSE06": 2.89, "HISS": 3.35, "TASK": 2.46, "r²SCAN": 2.31}}, "passivated": "No deep level was found."}, "agreement_of_the_functionals": {"spread_of_the_binding_energy_at_mid-gap": "0.52 eV, or 5% of HSE06's binding energy", "all_give_the_reaction_with_the_elements_one_sign": true, "all_give_one_effect_on_the_gap": true}, "bare_at_mid-gap_in_HSE06": [{"charge": "+1", "net_spin_moment_mu_B": 0, "atoms": [{"atom": "Si211", "bonds_angstrom": {"N276": 1.698, "N275": 1.735, "N151": 1.791}, "bond_angles_degrees": [110.1, 110.7, 115.5], "iao_charge": 1.22, "iao_charge_in_the_clean_stack": 1.47}, {"atom": "Si198", "bonds_angstrom": {"N243": 1.707, "N238": 1.724, "N262": 1.749}, "bond_angles_degrees": [103.1, 106.7, 125.3], "iao_charge": 1.23, "iao_charge_in_the_clean_stack": 1.47}, {"atom": "Ga149", "bonds_angstrom": {"N135": 1.946, "N133": 1.954, "N123": 1.958}, "bond_angles_degrees": [106.2, 109.8, 110.7], "iao_charge": 0.58, "iao_charge_in_the_clean_stack": 0.84}], "distances_across_the_defect_angstrom": {"Si198–Ga149": 2.87, "Si211–Ga149": 2.91, "Si211–Si198": 3.05}, "largest_move_of_a_host_atom_angstrom": {"within 5 Å": 0.14, "beyond": 0.04}, "localised_orbitals": [{"eV": 3.34, "spin": "both", "filling": 0.0, "share_on_the_near_atoms": 0.83, "largest_shares": {"Si211": 0.26, "Si198": 0.21, "Ga149": 0.09, "N276": 0.07}}, {"eV": 4.19, "spin": "both", "filling": 0.0, "share_on_the_near_atoms": 0.4, "largest_shares": {"Ga149": 0.1, "Si198": 0.08, "Si211": 0.05, "N135": 0.04}}], "included_correction_for_periodic_images_eV": 0.12}], "passivated_in_HSE06": [{"charge": "+1", "net_spin_moment_mu_B": 0, "atoms": [{"atom": "F293", "bonds_angstrom": {"Si198": 1.668}, "iao_charge": -0.5}, {"atom": "F294", "bonds_angstrom": {"Si211": 1.613}, "iao_charge": -0.49}, {"atom": "Si211", "bonds_angstrom": {"F294": 1.613, "N276": 1.68, "N275": 1.726, "N151": 1.791}, "bond_angles_degrees": [97.3, 100.1, 102.3, 112.1, 113.3, 125.6], "iao_charge": 1.59, "iao_charge_in_the_clean_stack": 1.47}, {"atom": "Si198", "bonds_angstrom": {"F293": 1.668, "N238": 1.682, "N243": 1.704, "N262": 1.734}, "bond_angles_degrees": [89.0, 102.9, 110.0, 113.4, 118.3, 119.6], "iao_charge": 1.58, "iao_charge_in_the_clean_stack": 1.47}, {"atom": "Ga149", "bonds_angstrom": {"N135": 1.899, "N133": 1.905, "N123": 1.912}, "bond_angles_degrees": [114.2, 116.8, 117.5], "iao_charge": 0.95, "iao_charge_in_the_clean_stack": 0.84}], "distances_across_the_defect_angstrom": {"Si198–Ga149": 3.24, "Si211–Ga149": 3.53, "Si211–Si198": 3.62}, "new_bonds_angstrom": {"Si198–F293": 1.67, "Si211–F294": 1.61}, "largest_move_of_a_host_atom_angstrom": {"within 5 Å": 0.48, "beyond": 0.09}, "included_correction_for_periodic_images_eV": 0.12, "near_atoms_angstrom": {"F294": [0.83, -0.43, 0.1], "F293": [-0.92, 0.73, -0.19], "Si198": [-1.72, -0.51, 0.57], "Ga149": [0.19, -0.18, -2.02], "Si211": [1.74, -1.54, 0.85], "N243": [-1.54, -2.11, 0.01], "N262": [-1.42, -0.19, 2.25], "N135": [0.66, 1.65, -2.23], "N133": [-1.57, -0.7, -2.52], "N275": [1.24, -1.38, 2.49], "H156": [-0.61, 2.95, 0.93], "N151": [1.03, -2.98, 0.06], "N238": [-3.18, 0.13, 0.03], "N123": [1.54, -1.47, -2.46], "Ga150": [-0.8, 2.9, -1.67], "N276": [3.26, -1.13, 0.25], "N240": [3.07, 1.63, 0.43], "Ga147": [-2.96, 0.49, -1.84], "N155": [-1.36, 3.44, 0.39], "Ga141": [3.31, -1.07, -1.72], "N134": [-2.49, 2.28, -2.38]}}], "higher_forms_with_the_passivant": {"charge +1": {"HSE06": [{"eV_higher": 0.18, "net_spin_moment_mu_B": 0, "new_bonds_angstrom": {"H156–N242": 1.02, "Si198–F293": 1.66, "Si211–F294": 1.61}, "broken_bonds_angstrom": {"N155–H156": 2.11}}], "r²SCAN": [{"eV_higher": 0.17, "net_spin_moment_mu_B": 0, "new_bonds_angstrom": {"H156–N242": 1.02, "Si198–F293": 1.67, "Si211–F294": 1.61}, "broken_bonds_angstrom": {"N155–H156": 2.12}}, {"eV_higher": 0.55, "net_spin_moment_mu_B": 0, "new_bonds_angstrom": {"Ga149–F293": 2.12, "Si198–F294": 1.62, "Si211–F293": 1.68}}]}}, "charges_tried_and_not_held_with_the_passivant": {"r²SCAN": {"0": "an electron lay in the stack's own empty states, wholly or in part"}}, "run_times": ["r²SCAN relaxation in our DFT code, 48 runs (291 to 293 atoms): 60 to 1,268 s each on 16 vCPUs (AMD EPYC, Intel Xeon).", "search of the defect's forms with the learned potential PET-MAD, 6 runs (291 to 293 atoms): 308 to 980 s each on 16 vCPUs (AMD EPYC, Intel Xeon).", "r²SCAN single point with a search for lower states in our DFT code, 7 runs (291 to 292 atoms): 124 to 304 s each on 16 vCPUs (AMD EPYC, Intel Xeon).", "r²SCAN rough single points on the proposed forms in our DFT code, 15 runs (291 to 293 atoms): 73 to 349 s each on 16 vCPUs (AMD EPYC, Intel Xeon).", "relaxations with a learned potential, and not DFT, 18 runs (291 to 293 atoms): 4 to 21 s each on one shared H100.", "HSE06 relaxation in our DFT code, 7 runs (291 to 293 atoms): 331 to 752 s each on 16 vCPUs (AMD EPYC, Intel Xeon).", "HSE06 single point with a search for lower states in our DFT code, 4 runs (292 to 293 atoms): 599 to 805 s each on 32 vCPUs (AMD EPYC).", "HSE06 relaxation in our DFT code, 4 runs (291 atoms): 24 to 31 s each on one H200.", "HSE06 single point with a search for lower states in our DFT code, 5 runs (291 atoms): 36 to 48 s each on one H200.", "HISS single point with a search for lower states in our DFT code, 5 runs (291 atoms): 49 to 68 s each on one H200.", "HISS single point with a search for lower states in our DFT code (292 atoms): 620 s on 32 vCPUs (AMD EPYC).", "TASK single point with a search for lower states in our DFT code, 6 runs (291 to 292 atoms): 135 to 357 s each on 16 vCPUs (AMD EPYC, Intel Xeon).", "r²SCAN relaxation in our DFT code, 18 runs (292 to 293 atoms): 12 to 24 s each on one H100.", "r²SCAN single point with a search for lower states in our DFT code, 5 runs (293 atoms): 13 to 16 s each on one H100.", "HSE06 relaxation in our DFT code, 2 runs (293 atoms): 20 to 23 s each on one H100.", "HSE06 single point with a search for lower states in our DFT code (293 atoms): 38 s on one H100.", "HISS single point with a search for lower states in our DFT code (293 atoms): 68 s on one H100.", "HSE06 relaxation in our DFT code (293 atoms): 1,140 s on 32 vCPUs (Intel Xeon)."]}